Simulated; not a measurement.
{"formula": "Ni6IrPd", "space_group": "P4/mmm", "property": "orbital make-up of the electronic states", "method": {"name": "r²SCAN, with Löwdin's projections of the states", "program": "our DFT code", "known_error": "In our tests on 61 crystals, our DFT code and VASP agreed within 0.05 eV on a centre and 1 point on a share nine times in ten, but another choice of orbitals often changes a share by 10 to 60% of itself, and typically moves a centre by 0.1 eV, or by 0.3 for an early metal's d and 0.7 for a metal's p."}, "notes": ["Our DFT code projects the states on free atoms' orbitals, made orthogonal by Löwdin's method, and our own script averages over energy, so counts and shares are approximate.", "A shell's centre is the mean energy of the middle 80% of its filled states, over all its element's atoms, and its marks are the means around their 10% and 90% points. Its count includes its share of the bonds, so a formally empty shell has one too.", "Energies are from the Fermi level, and states are counted down to −12 eV. A shell may have gaps between its marks, so its centre is a mean and needn't be a level. Weight in a distant band can pull a mark far out, and the centre too.", "Densities of states are of both spins, and are converged to about 5%, except beside narrow peaks and in dips. Those at the Fermi level are averaged over about 0.1 eV, so beside a steep edge they take in its tail.", "The rest of the states lies in shells that aren't named, such as most elements' outer s, or in no orbital, as between the atoms. Most metals' empty p shells aren't projected on, so their neighbours' counts and shares take in part of that weight.", "These states are calculated without spin–orbit coupling, which would split Ir 5d.", "The remaining notes are on the crystal's structure and ground state.", "The magnetic orders were compared without spin–orbit coupling, which is strong on Ir, and can change which is lowest.", "r²SCAN can give a metal moments that are too large, or that the real one lacks, and can choose the wrong order."], "structure": {"cell": {"a": 3.603, "c": 7.209}, "sites": [["Ni", "1a", 0, 0, 0], ["Ni", "1b", 0, 0, 0.5], ["Ni", "4i", 0, 0.5, 0.2463], ["Ir", "1c", 0.5, 0.5, 0], ["Pd", "1d", 0.5, 0.5, 0.5]], "relaxed_in": "r²SCAN", "starting_structure": "a calculated one from the Alexandria database"}, "values": {"filled_shells": {"Ni 3d": {"electrons_per_atom": 8.7, "centre_eV": -2.28, "lower_mark_eV": -4.4, "upper_mark_eV": -0.7}, "Ir 5d": {"electrons_per_atom": 8.1, "centre_eV": -3.5, "lower_mark_eV": -5.7, "upper_mark_eV": -0.7}, "Pd 4d": {"electrons_per_atom": 9.4, "centre_eV": -3.53, "lower_mark_eV": -5.4, "upper_mark_eV": -1.1}}, "states_at_the_fermi_level_per_eV_per_atom": 1.13, "mean_states_per_eV_per_atom_in_ranges_from_the_fermi_level": {"−1.5 to 0 eV": 1.67, "−0.3 to 0 eV": 1.1, "0 to 0.3 eV": 1.17, "0 to 1.5 eV": 0.7}, "shares_at_the_fermi_level_percent": {"Ni 3d": 76, "Ir 5d": 9, "Pd 4d": 6, "the rest": 8}, "states_at_the_fermi_level_per_eV_per_atom_of_its_element": {"Ni 3d": 1.15, "Ir 5d": 0.83, "Pd 4d": 0.55}}, "ground_state": {"method": "r²SCAN", "program": "our DFT code", "energy_above_hull_meV_per_atom": 32, "magnetic_order": "ferromagnetic"}, "notes_on_the_results": {"notes": ["Within 1.5 eV of the Fermi level the density of states, per eV and atom and averaged over about 0.1 eV, is highest (2.66) at −1.40 eV. Within 1.5 eV of the Fermi level it is lowest (0.26) at the upper end of that range."]}, "run_times": {"this_property": ["Our DFT code, r²SCAN single point with density of states (8 atoms, 500 k-points, 2,916-point k-mesh for the density of states, spin-polarised): 26 s on 16 vCPUs (AMD EPYC)."]}}